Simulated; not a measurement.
{"formula": "Mg2(SeO3)F2", "space_group": "Pnma", "property": "band gap under pressure", "method": {"name": "r²SCAN, from cells of slightly less and more volume with the shape and atoms relaxed, at 0 K", "program": "dft", "known_error": "In our tests of r²SCAN on nine mostly stiff crystals without moments, the gap's dE/d ln V was on average 1.0 eV from the measured one and its dE/dP 7 meV per GPa, though a soft crystal's error per GPa can be many times that."}, "notes": ["The remaining notes are on the crystal's structure and ground state.", "The gap in r²SCAN is typically 20 to 30% too narrow, by our tests."], "caution": "Some of these results are doubtful; see the notes after them.", "values": {"gap_slope_with_pressure_meV_per_GPa": 12.3, "gap_slope_with_log_volume_eV": -0.94, "least_direct_gap_slope_with_log_volume_eV": -0.97, "hydrostatic_bulk_modulus_GPa": 76.6}, "structure": {"cell": {"a": 7.156, "b": 10.107, "c": 5.193}, "sites": [["Mg", "8d", 0.0938, 0.0629, 0.2469], ["Se", "4c", 0.3193, 0.25, 0.8477], ["O", "4c", 0.163, 0.25, 0.1027], ["O", "8d", 0.0407, 0.621, 0.4273], ["F", "8d", 0.159, 0.5417, 0.9251]], "relaxed_in": "r²SCAN", "starting_structure": "a guess, made by putting other elements into another crystal's structure, and relaxing or resizing it with learned potentials"}, "ground_state": {"method": "r²SCAN", "program": "dft", "energy_above_hull_meV_per_atom": 0, "band_gap_eV": 5.76, "magnetic_order": "none"}, "notes_on_the_results": {"notes": ["With 2% less and more volume (steps of 0.02 in ln V), and the shape and atoms relaxed, the pressure changes by +1.61 and −1.46 GPa, which is a bulk modulus of 76.6 GPa. Each 1% of volume changes a by 0.33%, b by 0.22% and c by 0.45%.", "The r²SCAN gap changes by +20 meV when squeezed and by −18 meV when stretched, so dE/d ln V is −0.94 eV and dE/dP is 12.3 meV per GPa.", "The least direct gap changes by +20 meV when squeezed and by −18 meV when stretched, so its dE/d ln V is −0.97 eV and its dE/dP is 12.7 meV per GPa.", "A slope of under 1 eV in the volume is within the method's error, so even its sign is unsure."]}, "run_times": {"this_property": ["r²SCAN relaxation in a fixed cell, 6 runs (32 atoms, 108 k-points): from 16 s (2 steps) to 33 s (5 steps) on 16 vCPUs (AMD EPYC), summing to 2.5 min.", "r²SCAN single point with band energies, 3 runs (32 atoms, 36 k-points, bands at 32 k-points): 10 to 11 s each on 16 vCPUs (AMD EPYC), summing to 31 s.", "Together these used 47 vCPU-minutes."]}}